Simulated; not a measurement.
{"formula": "La2Rh4PtB4", "space_group": "Fmmm", "property": "orbital make-up of the electronic states", "method": {"name": "r²SCAN, with Löwdin's projections of the states", "program": "our DFT code", "known_error": "In our tests on 61 crystals, our DFT code and VASP agreed within 0.05 eV on a centre and 1 point on a share nine times in ten, but another choice of orbitals often changes a share by 10 to 60% of itself, and typically moves a centre by 0.1 eV, or by 0.3 for an early metal's d and 0.7 for a metal's p."}, "notes": ["Our DFT code projects the states on free atoms' orbitals, made orthogonal by Löwdin's method, and our own script averages over energy, so counts and shares are approximate.", "A shell's centre is the mean energy of the middle 80% of its filled states, over all its element's atoms, and its marks are the means around their 10% and 90% points. Its count includes its share of the bonds, so a formally empty shell has one too.", "Energies are from the Fermi level, and states are counted down to −12 eV, or −17 for La 5d and B 2p. A shell may have gaps between its marks, so its centre is a mean and needn't be a level. Weight in a distant band can pull a mark far out, and the centre too.", "Densities of states are of both spins, and are converged to about 5%, except beside narrow peaks and in dips. Those at the Fermi level are averaged over about 0.1 eV, so beside a steep edge they take in its tail.", "The rest of the states lies in shells that aren't named, such as most elements' outer s, or in no orbital, as between the atoms. Most metals' empty p shells aren't projected on, so their neighbours' counts and shares take in part of that weight.", "The d shell of La is wide enough to take in part of the neighbours' states, so its weight in the filled states and at the Fermi level can be too high.", "The f shell of La is empty in the free atom, so its count is mixed in from other states, and its weight in the filled states and at the Fermi level depends much on the projection.", "These states are calculated without spin–orbit coupling, which would split Pt 5d."], "structure": {"cell": {"a": 5.545, "b": 10.182, "c": 11.281}, "sites": [["La", "8i", 0, 0, 0.3546], ["Rh", "8e", 0.25, 0.25, 0], ["Rh", "8f", 0.25, 0.25, 0.25], ["Pt", "4a", 0, 0, 0], ["B", "16m", 0, 0.1642, 0.13]], "relaxed_in": "r²SCAN", "starting_structure": "a calculated one from the Open Quantum Materials Database"}, "values": {"filled_shells": {"La 5d": {"electrons_per_atom": 2.0, "centre_eV": -3.27, "lower_mark_eV": -7.6, "upper_mark_eV": -0.4}, "La 4f": {"electrons_per_atom": 0.2, "centre_eV": -2.51, "lower_mark_eV": -5.7, "upper_mark_eV": -0.3}, "Rh 4d": {"electrons_per_atom": 8.1, "centre_eV": -3.78, "lower_mark_eV": -6.6, "upper_mark_eV": -1.8}, "Pt 5d": {"electrons_per_atom": 8.7, "centre_eV": -4.68, "lower_mark_eV": -7.0, "upper_mark_eV": -2.5}, "B 2p": {"electrons_per_atom": 2.4, "centre_eV": -4.33, "lower_mark_eV": -6.7, "upper_mark_eV": -1.2}}, "states_at_the_fermi_level_per_eV_per_atom": 0.42, "mean_states_per_eV_per_atom_in_ranges_from_the_fermi_level": {"−1.5 to 0 eV": 0.31, "−0.3 to 0 eV": 0.37, "0 to 0.3 eV": 0.49, "0 to 1.5 eV": 0.66}, "shares_at_the_fermi_level_percent": {"Rh 4d": 33, "La 5d": 29, "B 2p": 15, "Pt 5d": 11, "La 4f": 4, "the rest": 9}, "states_at_the_fermi_level_per_eV_per_atom_of_its_element": {"La 5d": 0.68, "La 4f": 0.089, "Rh 4d": 0.38, "Pt 5d": 0.52, "B 2p": 0.17}}, "ground_state": {"method": "r²SCAN", "program": "our DFT code", "energy_above_hull_meV_per_atom": 47, "magnetic_order": "none"}, "notes_on_the_results": {"notes": ["Within 1.5 eV of the Fermi level the density of states, per eV and atom and averaged over about 0.1 eV, is highest (0.80) at +1.30 eV. Within 1.5 eV of the Fermi level it is lowest (0.12) at −0.70 eV."]}, "run_times": {"this_property": ["Our DFT code, r²SCAN single point with density of states (11 atoms, 8×8×8 k-mesh, 15×15×15 k-mesh for the density of states): 37 s on 16 vCPUs (AMD EPYC)."]}}